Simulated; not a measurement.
{"formula": "Nd2Sn2O7", "space_group": "Fd-3m", "property": "effective masses", "method": {"name": "r²SCAN without spin–orbit coupling or phonons, as the bare bands' conductivity masses, averaged over each edge's carriers at 300 K", "program": "Our DFT code and BoltzTraP2 26.3.1", "known_error": "We have no test with 4f electrons in the core, and in our tests against HSE06 with spin–orbit coupling, r²SCAN's mean masses were 8% off for the electrons of 12 semiconductors and 13% off for the holes of nine, which were mostly too light."}, "notes": ["The distance to the next band is the least at one k-point, among the states within 0.1 eV of the edge.", "Real 4f levels, which are left out, can lie within the gap, and then take the place of a band edge.", "The remaining notes are on the crystal's structure and ground state.", "Nd is calculated as trivalent, with its 4f electrons held in the core, so their moment and levels are left out. Its PAW file is pslibrary's, regenerated with an added f projector that was set by agreement with VASP.", "The gap in r²SCAN is usually too narrow, but the 4f levels that are left out, above all Pr's and Tb's, can really lie inside a wide gap, and make the real one narrower still.", "The ground state's values with spin–orbit coupling are our DFT code's without it, plus the changes that VASP finds in r²SCAN, since our DFT code can't add it with our PAW files that hold 4f electrons in the core."], "structure": {"origin_choice": 2, "cell": {"a": 10.616}, "sites": [["Nd", "16c", 0, 0, 0], ["Sn", "16d", 0.5, 0.5, 0.5], ["O", "8a", 0.125, 0.125, 0.125], ["O", "48f", 0.4175, 0.125, 0.125]], "relaxed_in": "r²SCAN", "starting_structure": "a calculated one from the Materials Project"}, "values": {"electron_mass_mₑ": 0.35, "electron_density_of_states_mass_mₑ": 0.35, "effective_density_of_conduction_states_at_300_K_per_cm3": 5.1e+18, "conduction_bottom_at": "Γ", "distance_to_the_next_conduction_band_eV": 1.52, "hole_mass_mₑ": 2.0, "hole_density_of_states_mass_mₑ": 4.4, "effective_density_of_valence_states_at_300_K_per_cm3": 2.3e+20, "valence_top_at": "Γ", "distance_to_the_next_valence_band_eV": 0.0}, "ground_state": {"method": "r²SCAN", "program": "our DFT code", "energy_above_hull_meV_per_atom": 0, "magnetic_order_without_4f_moments": "none"}, "notes_on_the_results": {"notes": ["Three bands meet at the valence top."]}, "run_times": {"this_property": ["Our DFT code, r²SCAN single point with band energies, 2 runs (22 atoms, 3×3×3 k-mesh): 10 s (bands at 16 k-points) and 15 s (bands at 33 k-points) on 4 vCPUs (AMD EPYC).", "Our DFT code, r²SCAN single point with band energies, 4 runs (22 atoms, 3×3×3 k-mesh): from 10 s (bands at 80 k-points) to 22 s (bands at 320 k-points) on 16 vCPUs (AMD EPYC), summing to 72 s.", "BoltzTraP2, band interpolation and Boltzmann transport (22 atoms, 5 bands, 257 irreducible k-points): 13 s on 4 vCPUs (Intel Xeon).", "Together these used 22 vCPU-minutes."]}}